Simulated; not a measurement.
{"formula": "Ba2CaMoO6", "space_group": "Fm-3m", "property": "quasiparticle band gap", "method": {"name": "G₀W₀ from r²SCAN, without phonons or spin–orbit coupling, but for the values that name the coupling", "program": "dft", "known_error": "In our tests on 47 oxides of early transition metals, G₀W₀ from r²SCAN was nearly always too wide: by 0.3 eV on average against ten band gaps, and by 1.2 against 37 edges of absorption. With Ti, V or Cr that is probably partly because our basis is incomplete."}, "notes": ["For the gap with spin–orbit coupling, each band edge is moved as the coupling moves it in r²SCAN.", "Excitons absorb light below this gap: by some tens of meV in a covalent semiconductor, by up to several tenths of an eV in an oxide, and by 1 to 4 eV where molecular ions or separate groups, such as NO₂⁻ or VO₄³⁻, hold them.", "The DFT code gives the quasiparticle levels, and our own scripts extrapolate them in plane waves and k-points and interpolate them onto a denser mesh of k-points.", "Coordinates of k are in the reciprocal axes of the conventional cell."], "caution": "Some of these results are doubtful; see the notes after them.", "structure": {"cell": {"a": 8.391}, "sites": [["Ba", "8c", 0.25, 0.25, 0.25], ["Ca", "4a", 0, 0, 0], ["Mo", "4b", 0.5, 0.5, 0.5], ["O", "24e", 0.2712, 0, 0]], "relaxed_in": "r²SCAN", "starting_structure": "a measured one from the Crystallography Open Database"}, "values": {"band_gap_eV": 3.87, "gap_type": "indirect, but nearly direct", "valence_top_at": "Γ", "conduction_bottom_at": "X", "least_direct_gap_eV": 3.93, "least_direct_gap_at": "X", "numerical_error_eV": 0.07, "quasiparticle_weight_at_valence_top": 0.74, "quasiparticle_weight_at_conduction_bottom": 0.79, "gap_between_the_same_states_in_r²SCAN_eV": 2.5, "gap_between_the_same_states_with_bare_exchange_eV": 12.6, "band_gap_with_spin_orbit_eV": 3.86, "least_direct_gap_with_spin_orbit_eV": 3.93}, "ground_state": {"method": "r²SCAN", "program": "dft", "energy_above_hull_meV_per_atom": 0, "band_gap_eV": 2.5, "magnetic_order": "none"}, "notes_on_the_results": {"notes": ["Other k-points, in another valley or along a flat band, lie so near an edge in energy that whether the gap is direct is too close to tell. Taken at face value, the valence band is 0.03 eV lower at a point near k = (0.5, 0, 0) than at Γ.", "On 64 k-points, with the screening and the empty bands cut off at 100 eV, G₀W₀'s gap is an unconverged 3.67 eV. Extrapolating the mesh, from 16 and 64 points, changes that by 0.00 eV. Extrapolating the basis, by runs with harder PAW files and cutoffs of up to 260 eV on a coarser mesh, and by a remainder that is fitted to higher cutoffs in small cells, changes it by +0.20 eV. The numerical error is about ±0.07 eV, mostly from the basis.", "Spin–orbit coupling changes r²SCAN's gap by under 0.02 eV."]}, "run_times": {"this_property": ["G₀W₀@r²SCAN quasiparticle energies with their ground state, 6 runs (10 atoms): from 6 s (4 k-points, 375 bands, 100 eV screening cutoff) to 22 s (4 k-points, 1,446 bands, 260 eV screening cutoff) on 4 vCPUs (AMD EPYC), summing to 71 s.", "r²SCAN single point with band energies (10 atoms, 4×4×4 k-mesh, bands at 4 k-points): 4 s on 4 vCPUs (AMD EPYC).", "r²SCAN+SOC single point with band energies (10 atoms, 4×4×4 k-mesh, with a search for the band edges over many further k-points): 8 s on 16 vCPUs (Intel Xeon).", "Together these used 7.1 vCPU-minutes."]}}